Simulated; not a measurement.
{"formula": "Pb2NpO5", "space_group": "Immm", "property": "magnetic ground state among collinear orders", "method": {"name": "r²SCAN", "program": "dft", "known_error": "On compounds of Ce, Yb and the actinides in our tests, it told rightly whether a magnet has a net moment or is an antiferromagnet in 29 of 41, and gave moments to 30 of 43 that have no magnetic order."}, "notes": ["The moments are spins alone, and a site's is that within a sphere whose radius is about 0.4 of its atom's shortest bond.", "A label such as O2 counts that element's sites, in the structure's order.", "The values with spin–orbit coupling rest on a further run, with no atom moved and the spins started along c. All the others leave it out. A small change in an actinide's spin doesn't show that the coupling matters little.", "A partly filled 5f shell has several states in r²SCAN, and a calculation can end in one that is up to 0.1 eV per atom above the lowest, with another gap and another ranking of the magnetic orders.", "The moments on neptunium are the spins alone, without the orbital moment, which opposes the spin and is usually as large or larger. The real moments on neptunium, and their order, may be quite different, or they may vanish.", "r²SCAN puts the filled 5f levels of neptunium too high and the empty ones too low, so the real gap may be much wider than r²SCAN's, as it was by 1.5 to 2 eV in our tests of three dioxides.", "With spin–orbit coupling a gap in r²SCAN is usually too narrow, so it needn't be nearer the real one than the gap without."], "caution": "Some of these results are doubtful; see the notes after them.", "structure": {"cell": {"a": 4.236, "b": 5.873, "c": 10.535}, "sites": [["Pb", "4i", 0, 0, 0.3289], ["Np", "2a", 0, 0, 0], ["O", "2b", 0, 0.5, 0.5], ["O", "8l", 0, 0.2353, 0.1432]], "relaxed_in": "r²SCAN", "starting_structure": "a calculated one from the Alexandria database"}, "values": {"magnetic_order": "antiferromagnetic", "kind_of_order_is_decided_in_this_method": true, "net_moment_μB_per_formula_unit": 0.0, "site_moments_μB": {"Np": [1.03, -1.03], "O2": [0.05, -0.05]}, "with_spin_orbit": {"sizes_of_spin_moments_μB": {"Np": 0.96}}, "without_it_on_the_same_k_points": {"sizes_of_spin_moments_μB": {"Np": 1.03}}, "list_of_orders": [{"order": "the ground state's order (spins opposed in all of the Np–Np pairs at 4.24 Å, all at 5.87 Å and half at 6.39 Å)", "energy_meV_per_magnetic_atom": -7.0}, {"order": "spins opposed in all of the Np–Np pairs at 4.24 Å, none at 5.87 Å and half at 6.39 Å", "energy_meV_per_magnetic_atom": -6.8}, {"order": "parallel spins", "energy_meV_per_magnetic_atom": 0}, {"order": "spins opposed in none of the Np–Np pairs at 4.24 Å, all at 5.87 Å and half at 6.39 Å", "energy_meV_per_magnetic_atom": 0.1}]}, "ground_state": {"method": "r²SCAN", "program": "dft", "energy_above_hull_meV_per_atom": 2}, "notes_on_the_results": {"notes": ["By their coarse meshes of k-points, the list's energies can be several meV off.", "Spins are opposed in all of the Np–Np pairs at 4.24 Å and in all at 5.87 Å. The spins form alternating (110) layers, 3.4 Å apart. The pairs that O bridges at over 140° are Np–O–Np at 4.24 Å (180°), all opposed.", "This is the lowest state found from six collinear starts. The list's distances and energies, per Np, are from rougher runs with fewer k-points, on the structure relaxed from parallel spins. With the two compared states relaxed and with the full k-points, this state lies 7.0 meV per Np below parallel spins. The list leaves out further states, from +0.3 up."]}}